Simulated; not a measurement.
{"formula": "Ca2PtO4", "space_group": "Pbam", "property": "band gap", "method": {"name": "HSE06, without phonons or spin–orbit coupling, but for the values that name the coupling", "program": "dft", "known_error": "We have no test on such crystals, and in our tests on nine compounds of Pd, Pt or Ir without moments, none an oxide, fluoride or chloride, HSE06 missed the measured gap by 0.3 eV on average, either way."}, "notes": ["If this gap lies between the filled and the empty d levels of Pt, excitations within that shell can absorb light far below it.", "HSE06's band edges were sought on its k-mesh, at points where the ground state's bands lie at or near their edges, and where its own levels pointed to a narrower gap. So a place that symmetry doesn't fix is usually taken from those bands, and is only rough.", "The change that spin–orbit coupling makes to the gap is from HSE06 made self-consistent with it.", "Coordinates of k are in the reciprocal axes of the conventional cell."], "structure": {"cell": {"a": 5.736, "b": 9.49, "c": 3.226}, "sites": [["Ca", "4g", 0.0781, 0.3154, 0], ["Pt", "2b", 0, 0, 0.5], ["O", "4g", 0.2127, 0.048, 0], ["O", "4h", 0.137, 0.8026, 0.5]], "relaxed_in": "r²SCAN", "starting_structure": "a calculated one from the Open Quantum Materials Database"}, "values": {"band_gap_eV": 2.81, "gap_type": "indirect", "valence_top_at": "zone-boundary point k = (0, 0, 0.5)", "conduction_bottom_at": "near k = (0.49, 0, 0.33)", "least_direct_gap_eV": 3.16, "least_direct_gap_at": "near k = (0.4, 0, 0.33)", "band_gap_with_spin_orbit_eV": 2.86, "least_direct_gap_with_spin_orbit_eV": 3.18}, "ground_state": {"method": "r²SCAN", "program": "dft", "energy_above_hull_meV_per_atom": 0, "band_gap_eV": 1.41, "band_gap_with_spin_orbit_eV": 1.46, "magnetic_order": "none"}, "run_times": {"this_property": ["HSE06 single point with band energies, 2 runs (14 atoms): 18 s (30 k-points, bands at 3 k-points) and 32 s (135 k-points, bands at 10 k-points) on 16 vCPUs (AMD EPYC).", "HSE06+SOC single point with band energies (14 atoms, 30 k-points, bands at 3 k-points): 2.2 min on 16 vCPUs (AMD EPYC).", "Together these used 48 vCPU-minutes."]}}